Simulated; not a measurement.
{"formula": "Ba3As", "space_group": "R-3m", "property": "Bader charges", "method": {"name": "r²SCAN+rVV10, with Bader's analysis of the density", "program": "our DFT code", "known_error": "In our tests on over 100 crystals, our DFT code's and VASP's mean charges of an element differed by 0.01 e in the median, and by about 0.3 e at most, in perchlorates, where our DFT code's match a calculation with all the electrons."}, "notes": ["Sites are numbered by element in the order of the structure's list, and are given only where an element's atoms differ by 0.05 e or more.", "A Bader charge is not an oxidation state: in a salt it's usually smaller, and in an alloy it also counts how the atoms share the space.", "Our own script averages the atoms' charges, and gives any maximum of the density on a bond between two like atoms of a non-metal or metalloid to those atoms.", "Electrons between the atoms, as in an electride, count as an atom's unless the density has a maximum there."], "caution": "The crystal's structure or ground state is in some doubt; see the notes after the results.", "values": {"mean_charges_e": {"Ba": 0.63, "As": -1.87}, "charges_of_unlike_sites_e": {"Ba1": -0.42, "Ba2": 1.15}, "mean_basin_volumes_Å3": {"Ba": 58.6, "As": 48.1}}, "structure": {"cell": {"a": 4.695, "c": 35.236}, "sites": [["Ba", "3a", 0, 0, 0], ["Ba", "6c", 0, 0, 0.2163], ["As", "3b", 0, 0, 0.5]], "relaxed_in": "r²SCAN+rVV10", "starting_structure": "a calculated one from the Alexandria database"}, "ground_state": {"method": "r²SCAN+rVV10", "program": "our DFT code", "energy_above_hull_meV_per_atom": 70, "magnetic_order": "antiferromagnetic", "kind_of_order_is_decided_in_this_method": false}, "notes_on_the_results": {"notes": ["The remaining notes are on the crystal's structure and ground state.", "The magnetic order is undecided, since the lowest states are too close to rank with confidence. DFT often gives a metal weak moments that the real one lacks, so this one's may not be real.", "In its magnetic order, a distortion shifts atoms by up to 0.04 Å, which is averaged out in the structure that is given.", "The ground state's bands, in r²SCAN+rVV10, touch or overlap only slightly, and that functional can close a real gap."]}, "run_times": {"this_property": ["Our DFT code, r²SCAN+rVV10 single point with Bader charges (16 atoms, 400 k-points, spin-polarised): 3.8 min on 16 vCPUs (Intel Xeon)."]}}